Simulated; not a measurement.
{"formula": "Li6TeO6", "space_group": "R-3", "property": "electronic permittivity and Born charges", "method": {"name": "HSE06 perturbation theory, with the ions held, on the structure from r²SCAN", "program": "dft", "known_error": "In our tests of HSE06 on 19 crystals without moments, the electronic permittivity was typically 2% from the measured one, and at worst 35% too low."}, "notes": ["The indices and the reflectance, at normal incidence, hold well below the gap and above the vibrations, and the polarisability is by Clausius and Mossotti's relation. A single permittivity is a mean over directions, and the single index and the reflectance follow from the mean electronic permittivity. The principal indices are listed lowest first, and the birefringence is their spread.", "Tensors have x along a and y in the plane of a and b, and a Born tensor is that of the atom at its site's listed position, with a row for each direction of the field.", "The structure's stability wasn't tested in HSE06.", "The values leave out spin–orbit coupling.", "The remaining notes are on the crystal's structure and ground state.", "The gap in r²SCAN is typically 20 to 30% too narrow, by our tests."], "caution": "The crystal's structure or ground state is in some doubt; see the notes after the results.", "values": {"electronic_permittivity": 2.83, "refractive_index": 1.68, "principal_refractive_indices": [1.677, 1.683, 1.683], "birefringence": 0.006, "reflectance_below_the_gap": 0.065, "electronic_polarisability_Å3_per_formula_unit": 11.3, "electronic_permittivity_tensor": [[2.83, 0, 0], [0, 2.83, 0], [0, 0, 2.81]], "born_charges_e": [{"site": "Li", "mean": 1.04, "tensor": [[1.0, 0.07, 0.25], [0.06, 1.1, -0.18], [0.22, -0.19, 1.04]]}, {"site": "Te", "mean": 4.53, "tensor": [[4.64, -0.03, 0], [0.03, 4.64, 0], [0, 0, 4.3]]}, {"site": "O", "mean": -1.8, "tensor": [[-1.66, 0.14, 0.17], [0.15, -1.99, -0.48], [0.11, -0.47, -1.76]]}]}, "structure": {"cell": {"a": 7.889, "c": 6.96}, "sites": [["Li", "18f", 0.0272, 0.2685, 0.6731], ["Te", "3a", 0, 0, 0], ["O", "18f", 0.0642, 0.225, 0.1592]], "relaxed_in": "r²SCAN", "starting_structure": "a measured one from the Crystallography Open Database"}, "ground_state": {"method": "r²SCAN", "program": "dft", "energy_above_hull_meV_per_atom": 0, "magnetic_order": "none"}, "notes_on_the_results": {"notes": ["The remaining notes are on the crystal's structure and ground state.", "Learned potentials relaxed some other structures of this formula and put them higher, and DFT didn't calculate them, so one may still be lower."]}, "run_times": {"this_property": ["HSE06 single point (13 atoms, 3×3×3 k-mesh): 5 s on 16 vCPUs (AMD EPYC).", "HSE06 DFPT permittivity and Born charges with their ground state (13 atoms, 3×3×3 k-mesh, further k-points of its own for the field's response): 24 s on 16 vCPUs (AMD EPYC).", "Together these used 7.7 vCPU-minutes."]}}